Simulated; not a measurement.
{"formula": "YAu4ZnAl2", "space_group": "R-3m", "property": "electric field gradients and quadrupole couplings", "method": {"name": "r²SCAN", "program": "dft", "known_error": "These runs use's own PAW data, which differ from the ground state's."}, "notes": ["The gradients are for atoms at rest. Vzz is the tensor's principal value of largest size. A coupling is the size of eQVzz/h, for the isotope's tabulated quadrupole moment Q (Stone, IAEA, INDC(NDS)-0833, 2021). A site's number counts its element's sites in the structure's order.", "Spin–orbit coupling is left out, which can move the gradients at and beside Au. In our tests it moved some heavy elements' by next to nothing, and Bi's in Bi₂Se₃ by over half."], "caution": "Some of these results are doubtful; see the notes after them.", "structure": {"cell": {"a": 4.386, "c": 26.211}, "sites": [["Y", "3a", 0, 0, 0], ["Au", "6c", 0, 0, 0.1315], ["Au", "6c", 0, 0, 0.3967], ["Zn", "3b", 0, 0, 0.5], ["Al", "6c", 0, 0, 0.2424]], "relaxed_in": "r²SCAN", "starting_structure": "a calculated one from the Alexandria database"}, "values": {"sites": {"Y": {"Vzz_1e21_V_per_m2": 0.71, "asymmetry": 0.0}, "Au1": {"Vzz_1e21_V_per_m2": 0.61, "asymmetry": 0.0, "Vzz_axis": "along c (towards a neighbouring Al)", "isotope": "197Au", "quadrupole_coupling_size_MHz": 8.07, "highest_NQR_line_MHz": 4.04}, "Au2": {"Vzz_1e21_V_per_m2": 7.38, "asymmetry": 0.0, "Vzz_axis": "along c (towards a neighbouring Zn)", "isotope": "197Au", "quadrupole_coupling_size_MHz": 97.6, "highest_NQR_line_MHz": 48.8}, "Zn": {"Vzz_1e21_V_per_m2": 1.94, "asymmetry": 0.0, "isotope": "67Zn", "quadrupole_coupling_size_MHz": 5.73, "highest_NQR_line_MHz": 1.72}, "Al": {"Vzz_1e21_V_per_m2": 1.59, "asymmetry": 0.0, "isotope": "27Al", "quadrupole_coupling_size_MHz": 5.64, "highest_NQR_line_MHz": 1.69}}}, "ground_state": {"method": "r²SCAN", "program": "dft", "energy_above_hull_meV_per_atom": 58, "magnetic_order": "none"}, "notes_on_the_results": {"notes": ["At Au1, a coarser mesh of k-points changes the gradient by 13%.", "By Löwdin's projections in the DFT code, Au1's d orbitals hold 9.68 electrons, and dxy + dx²−y² − (dxz + dyz)/2 − dz² is 0.00, with z along the axis of Vzz; Au2's d orbitals hold 9.62 electrons, and dxy + dx²−y² − (dxz + dyz)/2 − dz² is −0.05, with z along the axis of Vzz. These counts move charge from anions to cations, so they compare only between sites with like neighbours, and to about 0.03 electron. A positive imbalance makes Vzz more positive, but uneven p orbitals, which aren't counted, often outweigh it.", "The gradient at Au1 and Au2 is less sure than the known error says. Those of linear gold(I) were 11 to 38% too small, and those of square-planar gold(III) up to 1.9 mm/s off, most of all where the measured one is near zero.", "At Y, Zn and Al, a coarser mesh of k-points may change the gradient by up to a quarter, or by 0.04 × 10²¹ V/m² where it is small."]}, "run_times": {"this_property": ["r²SCAN single point with electric field gradients (8 atoms, 3,200 k-points): 2.5 min on 4 vCPUs (Intel Xeon).", "r²SCAN single point with electric field gradients on a coarser k-mesh as a check (8 atoms, 1,350 k-points): 42 s on 4 vCPUs (Intel Xeon).", "r²SCAN single point (8 atoms, 722 k-points): 25 s on 4 vCPUs (AMD EPYC).", "Together these used 15 vCPU-minutes."]}}